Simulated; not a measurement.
{"material": "amorphous SiO₂/largely crystalline HfO₂ with an oxide layer of 75% Sm and 25% Ti", "family": "dipole layers between amorphous silica and largely crystalline hafnia", "design": {"dopant": "Ti", "codopant": "Sm", "share": 75}, "added_cations_1e14_per_cm2": {"Sm": 5.44, "Ti": 1.81}, "method": "Learned potentials made this structure. NEP89 quenched the two films, and PET-MAD relaxed them, and then, with every mass set to 25 u, melted the middle of the stack at 5000 K, held it at 3200 K for 4.5 ps, cooled it to 1400 K in 9 ps and then to 100 K, and relaxed it. r²SCAN in our DFT code at 500 eV (PAW, Γ point, dipole correction) then relaxed it for up to 12 steps, towards 0.12 eV/Å. Atoms tagged 0 stayed where the potentials put them, and those tagged 2 moved as one body. The undoped stacks' and crystalline oxides' values were calculated beforehand in our DFT code, with the same PAW files. A threshold shift is the vacuum step of a blank, which is the same stack with a layer of HfO₂, less this stack's. The learned potential is poor for open 4f shells, so it melted Y in place of Sm, and only the DFT relaxation tells the two apart. There Sm is trivalent, with its 4f electrons held in the core, so their levels are left out of the gap.", "check_against_measurements": "This method missed its check: for six elements, differences between mean shifts were 0.32 V off, where 0.25 was allowed and predicting no change gives 0.44. That supports a large change's direction, and not its size. The other quantities are unchecked. No measured shift was compared for Sm. Measured with Ti alone, in other stacks: about +0.25 V for 1 nm of its oxide (Maeng et al., Applied Physics Letters 96, 082905, 2010).", "limits": "There is no silicon channel, gate metal or fixed charge, and the layer was put at the interface by hand. The potentials have no explicit long-range electrostatics. PET-MAD's energies favour large dipoles more than r²SCAN's do, so it probably exaggerates differences between layers. The slab's free faces can set its gap. The melt's height is fixed by an assumed volume for each oxide, which the added thickness mostly repeats.", "note": "This is one small glass. Its step scatters from glass to glass by 0.6 to 1.2 V, depending on the layer, so only the mean of many is a prediction. A state's shares are as our DFT code divides it among the atoms, and another division would give other shares.", "caution": "Some of these results are doubtful; see the notes after them.", "zero_of_the_shifts": "The blank only adds HfO₂ to HfO₂, which should shift nothing, yet its vacuum step lies 0.26 ± 0.05 V from that of the stack with no layer, for an unknown cause. So the zero of these shifts is unsure by about that much, and those from the blank were mostly more negative than the measured ones.", "threshold_shift_of_all_cells_V": {"mean": -0.375, "standard_error": 0.073, "cells": 128, "mean_from_the_stack_with_no_layer": -0.11}, "r2SCAN": {"vacuum_step_hafnia_less_silica_eV": -1.621, "slab_gap_eV": 3.265, "highest_filled_state_shares": {"O": 0.95, "Si": 0.01, "Hf": 0.03, "Sm": 0.01, "Ti": 0.0}, "lowest_empty_state_shares": {"O": 0.19, "Si": 0.01, "Hf": 0.02, "Sm": 0.01, "Ti": 0.77}, "threshold_shift_V": -0.303, "largest_force_left_eV_per_angstrom": 0.873, "dopants": {"Sm": {"effective_coordination_number": 4.72, "oxygen_bond_angstrom": 2.312, "share_of_its_oxygens_on_Si": 0.48, "share_of_its_oxygens_on_Hf": 0.64}, "Ti": {"effective_coordination_number": 4.3, "oxygen_bond_angstrom": 1.896, "share_of_its_oxygens_on_Si": 0.2, "share_of_its_oxygens_on_Hf": 0.8}}, "Si_O_Si_bridges": 39, "oxygens_on_one_Si": 18, "O_O_bonds": 0}, "structure_from_the_learned_potentials": {"cell_angstrom": [10.5, 10.5, 29.0], "elements": "O O O O O Si O Si O O O O Si O Si O Si O Si O O O O Si O Si Si Si O Si O O O Si O Si Si O Si Si O O Si O O Si O Si O O O O O O O Si Si O O O O Si O O O O O O Si O O Si O O O O Hf O Hf Hf Hf Hf O O O O O O O Hf O O O O O O Hf O Hf Hf O O O O O O Hf O O O O Hf O Hf O O O Hf O Hf O O O O Hf O O O O O Hf Hf Hf O O Hf Hf O O Hf O Hf Hf Hf Sm O Sm Sm O O Sm O O O Ti O O O Sm O O Ti Sm O O", "tags": "111010001010100110011111111010010001111111010010001100111010000001000010112111222221212221211121221211112122112121212222221122122212111112112112111111111111111111111", "positions_angstrom": [[4.108, 1.667, 10.229], [2.798, 7.599, 9.727], [9.408, 2.973, 13.954], [7.817, 4.798, 7.846], [8.165, 5.511, 15.49], [1.522, 1.25, 6.095], [5.402, 3.393, 7.589], [4.64, 0.647, 6.226], [7.355, 0.143, 10.503], [2.52, 8.545, 5.275], [3.98, 4.941, 9.562], [1.077, 5.396, 6.576], [4.299, 0.393, 9.228], [9.558, 6.74, 7.807], [8.636, 4.002, 6.689], [9.467, 1.052, 9.235], [2.936, 6.022, 10.265], [3.071, 0.876, 5.981], [10.462, 2.067, 8.448], [3.257, 5.803, 11.844], [6.101, 6.49, 14.564], [7.815, 6.785, 9.754], [6.458, 8.631, 12.037], [0.523, 8.721, 16.42], [9.052, 1.482, 11.866], [7.127, 5.232, 14.192], [6.107, 9.951, 11.277], [1.106, 8.886, 5.992], [6.711, 3.727, 14.683], [4.436, 5.568, 5.594], [0.708, 10.421, 5.532], [0.756, 2.912, 9.576], [4.964, 9.688, 5.592], [10.241, 6.297, 6.387], [1.336, 2.779, 5.489], [0.803, 6.642, 14.27], [9.15, 1.42, 13.48], [9.501, 9.369, 16.417], [3.937, 1.355, 11.828], [8.932, 0.405, 10.629], [1.458, 5.454, 9.949], [9.47, 4.843, 9.745], [2.011, 4.146, 6.122], [9.732, 9.57, 11.09], [1.316, 8.785, 7.619], [4.153, 4.334, 8.073], [0.244, 4.036, 11.807], [5.995, 3.208, 6.064], [0.04, 7.7, 5.609], [4.352, 5.691, 7.214], [10.483, 0.562, 13.862], [7.044, 4.815, 17.788], [7.597, 3.036, 5.959], [9.241, 5.176, 5.72], [2.805, 10.256, 9.113], [0.375, 4.319, 10.24], [0.071, 3.937, 13.379], [9.753, 3.099, 7.43], [1.526, 3.295, 13.816], [5.626, 4.54, 5.2], [3.855, 8.33, 7.514], [4.02, 8.399, 5.884], [4.667, 7.1, 5.148], [5.421, 1.825, 5.46], [1.115, 1.322, 7.64], [5.062, 9.742, 10.059], [2.792, 3.655, 7.475], [5.012, 0.698, 7.81], [2.661, 8.774, 8.536], [3.067, 4.83, 5.08], [4.116, 2.735, 12.685], [8.626, 5.834, 8.775], [2.059, 2.832, 16.722], [4.393, 8.257, 18.57], [2.274, 2.096, 23.919], [0.924, 7.675, 13.063], [2.807, 4.932, 16.484], [0.089, 2.879, 18.896], [7.524, 8.494, 23.492], [2.272, 5.908, 22.397], [0.523, 8.495, 23.495], [0.524, 3.243, 23.494], [7.524, 7.021, 22.104], [9.273, 5.314, 20.148], [0.523, 9.745, 21.91], [10.293, 5.416, 13.918], [0.524, 1.772, 22.104], [5.774, 7.349, 23.918], [0.524, 4.495, 21.912], [6.055, 1.718, 18.707], [9.271, 9.788, 23.865], [2.356, 5.785, 20.275], [2.231, 0.53, 20.266], [7.592, 0.188, 18.175], [9.272, 2.096, 23.918], [5.682, 0.222, 20.09], [4.024, 8.494, 23.495], [7.522, 1.771, 22.104], [2.661, 7.033, 18.594], [5.773, 5.907, 22.396], [9.092, 1.873, 16.653], [2.296, 3.296, 19.931], [5.776, 5.69, 20.276], [9.299, 0.446, 20.19], [2.273, 7.347, 23.92], [2.179, 5.783, 14.565], [5.772, 0.658, 22.394], [9.273, 7.347, 23.92], [3.109, 7.06, 16.583], [3.947, 0.597, 15.135], [4.021, 4.493, 21.913], [0.517, 9.484, 19.723], [7.523, 9.744, 21.908], [3.171, 4.451, 13.331], [4.021, 9.744, 21.911], [5.918, 3.13, 20.156], [2.271, 9.789, 23.868], [2.272, 0.658, 22.395], [0.524, 7.022, 22.105], [9.273, 0.659, 22.393], [5.773, 2.098, 23.919], [5.772, 4.539, 23.87], [6.543, 9.075, 16.035], [7.922, 2.714, 18.794], [7.523, 3.243, 23.495], [4.023, 1.771, 22.105], [1.291, 5.428, 17.921], [4.023, 7.02, 22.108], [7.521, 4.494, 21.911], [2.27, 4.538, 23.871], [7.386, 4.573, 19.754], [9.274, 5.908, 22.395], [7.973, 0.094, 16.196], [9.48, 8.292, 19.73], [6.412, 1.927, 16.578], [3.813, 9.738, 19.782], [4.158, 4.182, 19.821], [9.273, 4.537, 23.868], [2.258, 8.438, 20.086], [0.683, 4.639, 19.702], [5.774, 9.789, 23.868], [2.198, 1.832, 18.524], [7.758, 3.566, 16.494], [4.023, 3.243, 23.496], [1.906, 1.315, 15.08], [2.623, 0.558, 12.291], [8.054, 7.284, 11.799], [0.934, 9.662, 12.403], [3.9, 5.232, 18.14], [5.354, 0.581, 12.289], [3.957, 9.161, 16.41], [0.3, 7.316, 15.636], [4.207, 2.506, 18.512], [7.57, 5.363, 12.684], [9.46, 1.525, 18.566], [8.362, 7.999, 14.028], [4.032, 4.048, 15.058], [1.666, 9.64, 15.69], [5.492, 1.895, 14.443], [7.792, 0.925, 14.26], [1.068, 8.356, 17.922], [7.444, 7.49, 15.343], [7.672, 9.238, 19.801], [0.526, 0.463, 18.217], [3.431, 0.136, 17.987]]}, "structure_after_r2SCAN": {"cell_angstrom": [10.5, 10.5, 29.0], "elements": "O O O O O Si O Si O O O O Si O Si O Si O Si O O O O Si O Si Si Si O Si O O O Si O Si Si O Si Si O O Si O O Si O Si O O O O O O O Si Si O O O O Si O O O O O O Si O O Si O O O O Hf O Hf Hf Hf Hf O O O O O O O Hf O O O O O O Hf O Hf Hf O O O O O O Hf O O O O Hf O Hf O O O Hf O Hf O O O O Hf O O O O O Hf Hf Hf O O Hf Hf O O Hf O Hf Hf Hf Sm O Sm Sm O O Sm O O O Ti O O O Sm O O Ti Sm O O", "tags": "111010001010100110011111111010010001111111010010001100111010000001000010112111222221212221211121221211112122112121212222221122122212111112112112111111111111111111111", "positions_angstrom": [[4.105, 1.674, 10.338], [2.837, 7.624, 9.692], [9.866, 3.587, 13.856], [7.817, 4.798, 7.846], [9.376, 6.051, 15.445], [1.522, 1.25, 6.095], [5.402, 3.393, 7.589], [4.64, 0.647, 6.226], [7.574, 0.579, 10.981], [2.52, 8.545, 5.275], [4.035, 4.936, 9.561], [1.077, 5.396, 6.576], [4.391, 0.431, 9.298], [9.558, 6.74, 7.807], [8.636, 4.002, 6.689], [9.475, 1.1, 9.274], [2.98, 6.067, 10.162], [3.071, 0.876, 5.981], [10.462, 2.067, 8.448], [3.322, 5.959, 11.737], [7.396, 7.424, 14.901], [7.796, 6.814, 9.709], [6.672, 8.858, 12.151], [1.322, 9.112, 16.381], [9.781, 1.616, 11.935], [8.033, 5.968, 14.453], [6.262, 10.197, 11.434], [1.106, 8.886, 5.992], [7.428, 4.57, 15.066], [4.436, 5.568, 5.594], [0.708, 10.421, 5.532], [0.785, 2.941, 9.524], [4.964, 9.688, 5.592], [10.241, 6.297, 6.387], [1.336, 2.779, 5.489], [1.606, 7.094, 14.208], [9.576, 2.019, 13.504], [10.216, 9.623, 16.434], [4.06, 1.592, 11.99], [9.171, 0.57, 10.772], [1.53, 5.509, 9.727], [9.518, 4.896, 9.778], [2.011, 4.146, 6.122], [9.896, 9.667, 11.103], [1.316, 8.785, 7.619], [4.153, 4.334, 8.073], [0.623, 4.146, 11.703], [5.995, 3.208, 6.064], [0.04, 7.7, 5.609], [4.352, 5.691, 7.214], [10.614, 1.082, 14.4], [8.206, 5.602, 17.79], [7.597, 3.036, 5.959], [9.241, 5.176, 5.72], [2.932, 10.21, 9.192], [0.477, 4.382, 10.137], [0.603, 4.444, 13.246], [9.753, 3.099, 7.43], [1.986, 3.765, 13.812], [5.626, 4.54, 5.2], [3.855, 8.33, 7.514], [4.02, 8.399, 5.884], [4.667, 7.1, 5.148], [5.421, 1.825, 5.46], [1.115, 1.322, 7.64], [5.408, 9.939, 10.069], [2.792, 3.655, 7.475], [5.012, 0.698, 7.81], [2.661, 8.774, 8.536], [3.067, 4.83, 5.08], [4.486, 3.057, 12.628], [8.626, 5.834, 8.775], [3.098, 3.516, 16.723], [5.518, 8.887, 18.483], [3.445, 2.805, 23.841], [2.003, 8.198, 13.15], [3.784, 5.517, 16.437], [1.256, 3.521, 18.906], [8.695, 9.203, 23.414], [3.443, 6.617, 22.319], [1.694, 9.204, 23.417], [1.695, 3.953, 23.416], [8.695, 7.73, 22.026], [10.441, 6.013, 20.098], [1.694, 10.455, 21.832], [11.093, 6.022, 13.491], [1.695, 2.482, 22.027], [6.946, 8.058, 23.84], [1.695, 5.204, 21.834], [7.226, 2.384, 18.691], [10.442, 10.497, 23.788], [3.52, 6.47, 20.188], [3.361, 1.208, 20.184], [8.804, 0.857, 18.137], [10.443, 2.805, 23.84], [6.81, 0.875, 20.016], [5.195, 9.203, 23.418], [8.693, 2.48, 22.026], [3.734, 7.696, 18.475], [6.944, 6.616, 22.318], [10.214, 2.59, 16.561], [3.479, 3.978, 19.885], [6.952, 6.417, 20.202], [10.547, 1.195, 20.125], [3.444, 8.056, 23.843], [2.856, 6.147, 14.638], [6.943, 1.367, 22.316], [10.444, 8.056, 23.842], [4.074, 7.706, 16.451], [4.627, 1.238, 15.221], [5.192, 5.203, 21.835], [1.635, 10.186, 19.633], [8.694, 10.454, 21.831], [3.652, 4.778, 13.26], [5.192, 10.453, 21.833], [7.065, 3.84, 20.089], [3.442, 10.498, 23.791], [3.444, 1.368, 22.317], [1.695, 7.731, 22.028], [10.444, 1.368, 22.315], [6.944, 2.807, 23.841], [6.944, 5.248, 23.793], [7.724, 9.814, 15.892], [9.079, 3.426, 18.716], [8.694, 3.952, 23.417], [5.194, 2.481, 22.028], [2.356, 6.072, 17.877], [5.194, 7.729, 22.03], [8.692, 5.204, 21.834], [3.441, 5.248, 23.794], [8.557, 5.258, 19.708], [10.444, 6.617, 22.318], [9.014, 0.888, 16.09], [10.612, 9.005, 19.803], [7.515, 2.509, 16.622], [4.933, 10.389, 19.678], [5.307, 4.9, 19.732], [10.444, 5.246, 23.79], [3.363, 9.124, 19.949], [1.83, 5.29, 19.668], [6.945, 10.498, 23.79], [3.37, 2.506, 18.488], [8.853, 4.294, 16.522], [5.194, 3.952, 23.418], [2.444, 1.791, 15.215], [2.689, 1.068, 12.685], [8.401, 7.68, 11.624], [0.918, 10.032, 12.833], [4.982, 5.898, 18.021], [5.378, 0.69, 12.414], [5.143, 9.719, 16.215], [0.989, 7.702, 15.592], [5.361, 3.174, 18.448], [8.208, 5.882, 12.879], [10.608, 2.191, 18.52], [9.57, 8.787, 13.748], [4.823, 4.607, 14.859], [2.284, 10.044, 15.477], [6.116, 2.656, 14.541], [8.173, 1.653, 14.2], [1.986, 8.9, 17.858], [8.966, 8.38, 15.327], [8.665, 9.711, 19.702], [1.646, 1.128, 18.019], [4.527, 0.757, 17.912]]}, "notes_on_the_results": {"known_limit": "Where our DFT code holds a lanthanide's 4f shell in the core, it uses pslibrary's PAW files with an added f projector. That projector was set by agreement with VASP, so a repeat in VASP isn't wholly independent. "}, "run_times": ["melt and quench of 2 cells with the learned potential PET-MAD, 64 runs (165 atoms): 2,816 to 5,030 s each on 4 vCPUs (AMD EPYC, Intel Xeon).", "r²SCAN relaxation in our DFT code, 128 runs (165 atoms): 167 to 1,316 s each on 16 vCPUs (AMD EPYC, Intel Xeon).", "HSE06 single point in our DFT code, 4 runs (165 atoms): 504 to 948 s each on 16 vCPUs (AMD EPYC, Intel Xeon)."]}